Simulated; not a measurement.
{"formula": "Ta4VB6", "space_group": "Cmmm", "property": "magnetic moments under pressure", "method": {"name": "r²SCAN, from cells of slightly less and more volume with the shape and atoms relaxed, at 0 K", "program": "dft", "known_error": "In our tests of r²SCAN on three strongly magnetic metals, the net moment's fall with pressure was within 12% of the measured one in two of them, but three times too small in YFe₂, and in 29 crystals whose d ln m/d ln V was 1 or more, another meta-GGA found no magnetic order in half, and typically differed by a factor of two in the rest."}, "notes": ["The values leave out spin–orbit coupling."], "caution": "The crystal's structure or ground state is in some doubt; see the notes after the results.", "structure": {"cell": {"a": 3.112, "b": 22.468, "c": 3.253}, "sites": [["Ta", "4i", 0, 0.3876, 0], ["Ta", "4j", 0, 0.1935, 0.5], ["V", "2a", 0, 0, 0], ["B", "4i", 0, 0.2734, 0], ["B", "4j", 0, 0.0794, 0.5], ["B", "4j", 0, 0.4621, 0.5]], "relaxed_in": "r²SCAN", "starting_structure": "a calculated one from the Open Quantum Materials Database"}, "values": {"log_moment_slope_with_log_volume": null, "hydrostatic_bulk_modulus_GPa": 296}, "ground_state": {"method": "r²SCAN", "program": "dft", "energy_above_hull_meV_per_atom": 38, "magnetic_order": "ferromagnetic", "kind_of_order_is_decided_in_this_method": false}, "notes_on_the_results": {"notes": ["With 2% less and more volume (steps of 0.02 in ln V), and the shape and atoms relaxed, in the same magnetic order, the pressure changes by +6.15 and −5.68 GPa, which is a bulk modulus of 296 GPa. Each 1% of volume changes a by 0.31%, b by 0.33% and c by 0.36%.", "The moments are too weak for a slope, at 0.014 μB per atom. From the squeezed cell to the stretched one, the integral of the spin density's size is 0.012, 0.014 and 0.016 μB per atom.", "The remaining notes are on the crystal's structure and ground state.", "The magnetic order is undecided, since the lowest states are too close to rank with confidence. DFT often gives a metal weak moments that the real one lacks, so this one's may not be real."]}, "run_times": {"this_property": ["r²SCAN relaxation in a fixed cell, 6 runs (11 atoms, 960 k-points, spin-polarised): from 20 s (3 steps) to 39 s (4 steps) on 16 vCPUs (AMD EPYC), summing to 2.9 min."]}}